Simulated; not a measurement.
{"property": "capture of carriers at a defect's level", "host": "cuprite Cu₂O", "formula": "Cu2O", "space_group": "Pn-3m", "defect": "Mg on a site of Cu", "symbol": "Mg_Cu", "level": "(+1/0)", "series": ["Capture at the levels of Mg_Cu in cuprite Cu₂O", "Capture at the (+1/0) level of Mg_Cu in cuprite Cu₂O, alone and with a neighbouring defect", "Capture at the (+1/0) level of defects on a site of Cu in cuprite Cu₂O", "Capture at the (+1/0) level of Mg on a cation's site, in several hosts"], "method": "Every value is calculated by DFT, and not measured, in our plane-wave PAW DFT code. Each is under its method's name: the screened hybrid HSE06; DD-r²SCAN, which is r²SCAN with a share of 1/ε∞ = 0.156 of unscreened exact exchange; the middle-range hybrid HISS; or plain r²SCAN, whose gap is too narrow. The cell has 120 sites, on r²SCAN's lattice, with one mean-value k-point and smooth cutoffs centred on 510 eV (HSE06 and HISS) and 540 eV (DD-r²SCAN and r²SCAN). Each charge's start came from a search of many sites, shapes and spins in r²SCAN and HSE06, on an earlier build. HSE06 relaxed those starts. To find two states that a downhill path joins, one charge's structure is then given the other charge and relaxed. Each method relaxed both states at those spins, and followed each along the line through the minima, with closed shells kept unpolarised. Lower electronic states were searched for at both minima's structures, and not at the other points. The points take a looser SCF tolerance than the default, which moved a test's energy by under 0.2 meV. Where the carrier leaves its orbital on the defect, the difference of the two curves is extended as a straight line. Levels have Kumagai and Oba's correction (Phys. Rev. B 89, 195205), and count from that method's own band edges. The ions beyond the cell are added, as a second vibration that a point charge displaces, to the relaxation energies, Huang–Rhys factors, light, barriers and cross-sections. Cross-sections follow Alkauskas, Yan and Van de Walle (Phys. Rev. B 90, 075202), on each method's anharmonic curves. All take HSE06's electron–phonon coupling with the bands within 26 meV of the edge, uncorrected for the cell's charge, and a point charge's Sommerfeld factor at HSE06's harmonic mean mass. That analysis is by our own code. There is no spin–orbit coupling, dispersion term, vibrational entropy or narrowing of the gap by vibrations.", "lab_check": {"result": "This kind missed most of the marks that were set before it was compared with measurements. Only its levels passed. The figures are HSE06's, mostly for Si, Ge and GaN, and no gate oxide or silicon nitride was checked.", "levels": "Passed in HSE06 and DD-r²SCAN, and missed in the other two. 55 of 57 were found, and missed by 0.13 eV on average (10% of the gap), and by up to 0.67. DD-r²SCAN's missed by 0.13, HISS's by 0.18 and r²SCAN's by 0.28. Differences within a host missed by 0.14 eV, which is 90% of their mean size, though those over 0.2 eV had the right sign in 93% of pairs. The only three in oxides (Ga₂O₃ and ZnO) were all about 0.4 eV too shallow (34 to 71% of their depth). HSE06's gaps of GaN and AlN are 8% too narrow, and the other hybrids' 5 to 16% too wide. Oxides' gaps may be further off.", "relaxation_energies": "Missed. 20 were too large by 0.17 eV on average (53% of the measured mean), as an offset and not a factor, and the other hybrids' were larger still. In GaN about 0.07 eV of that comes from how the measured ones are defined. Changes within a host were good to 28%, and those over 0.1 eV had the right sign in 96% of pairs. Ten phonon energies were 37% too low, largely as they leave out the ions beyond the cell.", "light": "Missed. All 16 energies were too low, by 0.45 eV on average (17%; DD-r²SCAN's missed by 12% and HISS's by 11%) and by up to 1.3 in ZnO, though changes over 0.2 eV within a host all had the right sign. Ten widths in GaN were within 11% on average, but their order was unreliable.", "cross_sections": "Missed badly. 30 of 44 got a value. The 16 that release under three times their relaxation energy were off by a median factor of 10, and by up to 10⁵. The other 14 were off by a median factor of about 6,000, and by up to 10¹⁰ or more, nearly all too low, as were all 7 at attractive centres.", "barriers": "Missed. The cross-sections' own had a value for only 11, which missed by 0.02 eV on average, or as much as their size. Of the 16 classical barriers on the curves, 8 were under 0.1 eV, and the rest were 0.12 to 2.3 eV. So a high barrier or a small cross-section here doesn't show that the real capture is slow."}, "known_error": "A random sample, of 69 levels of 25 defects, was repeated in HSE06 in a cell about twice as large, at one k-point. In gaps over 2 eV the levels moved by 0.3% of the gap on average, the relaxation energies by 1.5% of their mean and the barriers by 5% of theirs. In narrower gaps those were 1.3%, 7% and 27%, the last mostly in a few cases. Cross-sections typically moved under twofold, but at worst by over 10⁵ (in Ge). By the later, fuller set of those repeats, about one in nine distances between the minima, and one in seven Huang–Rhys factors, moved by 10% or more. Searching 26 crossings in all coordinates changed their barriers by about 20% of their mean, and lowered 5 by over 0.1 eV. In a small cell, VASP's HSE06 repeated 172 sums of the two relaxation energies to 0.3% of their mean in the wider gaps, and to 0.5% in the narrower. In one more it ended in another electronic state, and was 55% higher. A barrier that rests on an extended curve is rough. Searching 61 defects again, with three times the random moves, found a lower state at 7 of their 183 stable charges (4%).", "definitions": "Q is the mass-weighted distance along the straight line from the higher charge's minimum (x = 0) to the lower's (x = 1). A charge's relaxation energy is its energy at the other's structure above its own minimum. Its phonon energy is from the cell's curvature along Q about that minimum, and its Huang–Rhys factor counts the phonons in its relaxation. A barrier on the curves is the least classical energy at which the two states meet, with the carrier at its band's edge. Tunnelling or a crossing off the line can make a real activation energy far lower, and a repulsive centre's field adds to it. Marcus's is (released − λ)²/4λ, for the mean relaxation energy λ, where the two are within twofold. A capture is inverted if it releases more than the final charge's relaxation energy. Light's energies are vertical ones, between the level and that band's edge. They're given where they lie in the gap and both charges keep the carrier on the defect, and don't show that it glows. A width is at half height, for a Gaussian. It takes one vibration along the line for all those in the cell, and so is narrower than they would give wherever soft and stiff ones both take part. A cross-section is for direct capture by many phonons alone, into one final structure, and is the coefficient over √(3kT/m), with the density-of-states mass. It leaves out capture through excited or hydrogen-like states, other vibrations, Auger capture and light, so a real one can be far larger. The carrier is taken to be in its band, though many oxides trap holes by themselves. A host's atom between the sites, with an empty site beside it, has sometimes just swung aside by about 1 Å, with its bonds whole. A small v is a vacancy.", "notes_with_values_in_HSE06_unless_they_name_another_method": ["Some of these results are doubtful; see the notes after them."], "band_gap_eV": {"HSE06": 2.03, "DD-r²SCAN": 2.14, "HISS": 2.86, "r²SCAN": 0.79}, "level_above_valence_band_eV": {"HSE06": 1.52, "DD-r²SCAN": 1.51, "HISS": 2.14, "r²SCAN": 0.55}, "distance_between_the_minima_u½Å": {"HSE06": 2.6, "DD-r²SCAN": 2.47, "HISS": 3.29, "r²SCAN": 1.21}, "longest_move_of_an_atom_Å": {"HSE06": 0.14, "DD-r²SCAN": 0.13, "HISS": 0.18, "r²SCAN": 0.06}, "part_of_each_relaxation_energy_from_ions_beyond_the_cell_eV": 0.03, "states": [{"charge": 1, "net_spin_μB": 0, "structure_in_HSE06": "One Mg lies between the sites, with 4 O at 1.95 to 2.14 Å. A 2-fold site of Cu is empty, 1.19 Å from the Mg. Of the host's other atoms, these have drawn together: Cu–Cu from 3.00 to 2.34 Å.", "relaxation_energy_eV": {"HSE06": 0.17, "DD-r²SCAN": 0.16, "HISS": 0.29, "r²SCAN": 0.06}, "phonon_energy_meV": {"HSE06": 13, "DD-r²SCAN": 13, "HISS": 14, "r²SCAN": 12}, "Huang_Rhys_factor": {"HSE06": 11.0, "DD-r²SCAN": 10.0, "HISS": 19.0, "r²SCAN": 2.6}}, {"charge": 0, "net_spin_μB": 1, "structure_in_HSE06": "One Mg lies between the sites, with 4 O at 1.96 to 2.11 Å. A 2-fold site of Cu is empty, 1.17 Å from the Mg. Of the host's other atoms, these have drawn together: Cu–Cu from 3.00 to 2.50 Å, Cu–Cu from 3.00 to 2.50 Å and Cu–Cu from 3.00 to 2.37 Å.", "relaxation_energy_eV": {"HSE06": 0.13, "DD-r²SCAN": 0.12, "HISS": 0.23, "r²SCAN": 0.05}, "phonon_energy_meV": {"HSE06": 11, "DD-r²SCAN": 11, "HISS": 13, "r²SCAN": 11}, "Huang_Rhys_factor": {"HSE06": 8.6, "DD-r²SCAN": 8.0, "HISS": 15.0, "r²SCAN": 2.3}}], "electron_capture": {"reaction": "Mg_Cu(+1) + e⁻ → Mg_Cu(0)", "centre": "attractive", "energy_released_eV": {"HSE06": 0.51, "DD-r²SCAN": 0.64, "HISS": 0.71, "r²SCAN": 0.24}, "barrier_rests_on_an_extended_curve_in": "HSE06, DD-r²SCAN and HISS", "Marcus's_barrier_eV": {"HSE06": 0.22, "DD-r²SCAN": 0.44, "HISS": 0.2, "r²SCAN": 0.15}, "emitted_light_eV": {"HSE06": 0.38, "DD-r²SCAN": 0.52, "HISS": 0.49, "r²SCAN": 0.18}, "its_width_at_0_K_eV": {"HSE06": 0.13, "DD-r²SCAN": 0.13, "HISS": 0.15, "r²SCAN": 0.12}, "absorbed_light_that_frees_the_carrier_eV": {"HSE06": 0.68, "DD-r²SCAN": 0.8, "HISS": 1.0, "r²SCAN": 0.3}, "no_cross_section": "No usable electron–phonon coupling was obtained."}, "hole_capture": {"reaction": "Mg_Cu(0) + h⁺ → Mg_Cu(+1)", "centre": "neutral", "energy_released_eV": {"HSE06": 1.52, "DD-r²SCAN": 1.51, "HISS": 2.14, "r²SCAN": 0.55}, "barrier_on_the_curves_eV": {"HISS": "over 2.5"}, "Marcus's_barrier_eV": {"HSE06": "over 2.5", "DD-r²SCAN": "over 2.5", "HISS": "over 2.5", "r²SCAN": 1.08}, "emitted_light_eV": {"HSE06": 1.35, "DD-r²SCAN": 1.34, "HISS": 1.85, "r²SCAN": 0.49}, "its_width_at_0_K_eV": {"HSE06": 0.16, "DD-r²SCAN": 0.16, "HISS": 0.19, "r²SCAN": 0.13}, "absorbed_light_that_frees_the_carrier_eV": {"HSE06": 1.65, "DD-r²SCAN": 1.63, "HISS": 2.37, "r²SCAN": 0.61}, "doubts_on_the_cross_section": "In HSE06 the capture releases over three times its relaxation energy, where one vibration gives far too little, and other routes usually take over.", "direct_multiphonon_cross_section_at_300_K_cm²": {"HSE06": "under 1e-24", "DD-r²SCAN": "under 1e-24", "HISS": "under 1e-24", "r²SCAN": 2.9e-21}, "in_HSE06": {"coupling_eV_per_u½Å": 0.0023, "coupling_taken_at": "Mg_Cu(+1)", "Sommerfeld_factor_at_300_K": 1.0}}, "agreement_between_methods": {"the_level_lies": {"in the gap's upper half": "HSE06, DD-r²SCAN, HISS and r²SCAN"}, "the_lower_barrier_on_the_curves_is": {"the electron's": "HSE06, DD-r²SCAN, HISS and r²SCAN"}, "the_electron's_capture_is": {"inverted": "HSE06, DD-r²SCAN, HISS and r²SCAN"}, "the_hole's_capture_is": {"inverted": "HSE06, DD-r²SCAN, HISS and r²SCAN"}, "range_of_λ_among_the_hybrids_as_percent_of_its_mean": 64}, "atoms_in_HSE06": {"orbital_that_takes_the_carrier": "By Löwdin's projections at x = 0.5 and one k-point, which can make like atoms differ, it has 18% on Cu1 (mostly s) and 8% on Cu5 (mostly d), and 16% on the half of the atoms that is furthest from the defect.", "bonds_and_near_distances_that_change_most_Å_from_+1_to_0": ["O4–Cu1 2.025 → 2.087", "O3–Cu1 2.009 → 2.053", "Cu3–O4 1.923 → 1.963", "O3–Mg1 2.132 → 2.093", "O5–Cu5 1.842 → 1.879", "O3–Cu2 1.921 → 1.958"], "columns": "atom | place at x = 0, in Å from the defect's middle | move to x = 1, in Å | moments at x = 0 and 1, in μB | Bader charges likewise", "nearest_atoms": ["Mg1 | -0.42 0.00 0.42 | 0.01 -0.01 -0.01 | 0.00 0.01 | 1.74 1.73", "O1 | 1.23 -1.01 0.61 | 0.02 -0.01 -0.02 | 0.00 0.00 | -1.28 -1.28", "O2 | -0.61 1.02 -1.23 | 0.01 0.02 0.00 | 0.00 0.00 | -1.28 -1.28", "O3 | -2.32 -0.96 0.56 | 0.07 -0.05 -0.08 | 0.00 0.03 | -1.26 -1.27", "O4 | -0.58 0.96 2.33 | 0.05 0.01 -0.06 | 0.00 0.03 | -1.26 -1.26", "Cu1 | -2.38 0.02 2.31 | -0.03 0.04 -0.08 | 0.00 0.11 | 0.46 0.27", "Cu2 | -3.56 -2.07 1.52 | 0.03 0.01 0.00 | 0.00 0.07 | 0.57 0.54", "Cu3 | -1.56 2.05 3.57 | -0.03 -0.04 -0.03 | 0.00 0.07 | 0.57 0.54", "Cu4 | -3.88 2.14 1.75 | -0.03 0.00 0.03 | 0.00 0.09 | 0.59 0.56", "Cu5 | -3.99 0.05 4.01 | -0.01 0.03 -0.02 | 0.00 0.18 | 0.61 0.57", "Cu6 | -6.01 2.17 3.90 | -0.09 0.06 0.05 | 0.00 0.01 | 0.59 0.57", "O5 | -4.96 1.09 2.83 | -0.11 0.07 0.05 | 0.00 0.05 | -1.14 -1.15"]}, "curves_in_HSE06": {"columns": "x | Q in u½Å | the cell's energy in eV above its own minimum, of Mg_Cu(+1) | of Mg_Cu(0). Brackets mark a point that the curve leaves out, as one charge's electrons are changing their state there or before it, and a dash one that wasn't obtained.", "points": ["-4.43 | -11.49 | 2.611 | (2.831)", "-3.24 | -8.41 | 1.398 | (1.643)", "-2.11 | -5.48 | 0.595 | (0.844)", "-1.01 | -2.62 | 0.137 | (0.348)", "0.00 | 0.00 | 0.000 | 0.093", "0.25 | 0.65 | 0.008 | 0.054", "0.50 | 1.30 | 0.034 | 0.024", "0.75 | 1.95 | 0.076 | 0.006", "1.00 | 2.60 | 0.136 | 0.000", "2.18 | 5.66 | 0.645 | 0.159", "3.26 | 8.47 | 1.434 | 0.615", "4.37 | 11.33 | 2.545 | 1.404", "5.53 | 14.36 | 4.041 | 2.603"]}, "host_crystal": {"primitive_cell_Å": ["4.2470 0.0000 0.0000", "0.0000 4.2470 0.0000", "0.0000 0.0000 4.2470"], "supercell_matrix": [[-2, 1, 2], [2, -2, 1], [2, 1, 2]], "nearest_image_Å": 12.7, "means_over_directions_in_HSE06": {"optical_permittivity": 6.43, "static_permittivity": 7.32, "mean_longitudinal_optical_phonon_meV": 73}, "masses_of_one_band_and_valley_in_HSE06": {"electron": {"density_of_states": 0.86, "harmonic_mean": 0.86}, "hole": {"density_of_states": 1.9, "harmonic_mean": 0.49}}}, "notes_on_the_results": {"notes_with_values_in_HSE06_unless_they_name_another_method": ["In Mg_Cu(+1), Mg has left its site.", "In Mg_Cu(0), Mg has left its site.", "In r²SCAN the carrier's orbital reaches across much of the cell, so its values may depend on the cell's size."]}, "run_times": ["HSE06 relaxation and search for lower electronic states in our DFT code, 3 runs (120 atoms): 29 to 35 s each on one H100.", "HSE06 in our DFT code: both charges' relaxations, the points of both curves, and the searches for lower electronic states (120 atoms): 201 s on one H100.", "HSE06 relaxation of the perfect supercell, and band edges in the primitive cell, in our DFT code (120 atoms): 11 s on one H100.", "HSE06 electron–phonon couplings with the band edges in our DFT code (120 atoms): 152 s on one H100.", "DD-r²SCAN in our DFT code: both charges' relaxations, the points of both curves, and the searches for lower electronic states (120 atoms): 233 s on one H100.", "DD-r²SCAN relaxation of the perfect supercell, and band edges in the primitive cell, in our DFT code (120 atoms): 13 s on one H100.", "HISS in our DFT code: both charges' relaxations, the points of both curves, and the searches for lower electronic states (120 atoms): 325 s on one H100.", "HISS relaxation of the perfect supercell, and band edges in the primitive cell, in our DFT code (120 atoms): 23 s on one H100.", "r²SCAN in our DFT code: both charges' relaxations, the points of both curves, and the searches for lower electronic states (120 atoms): 912 s on 32 vCPUs (AMD EPYC 9755).", "r²SCAN relaxation of the perfect supercell, and band edges in the primitive cell, in our DFT code (120 atoms): 19 s on 32 vCPUs (AMD EPYC)."]}